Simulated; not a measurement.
{"formula": "RbH2I3O9", "space_group": "P1", "property": "surface energy and band edges", "of": {"face": "(0 0 1)", "terminations": ["half a plane of HO2, with H at 0.30 Å beneath it as cut", "half a plane of HO2, with O at 0.56 Å beneath it as cut"]}, "method": {"name": "r²SCAN on a slab", "program": "dft"}, "notes": ["The cut leaves half of one plane on each side, and a face that ends in a whole plane can have very different values.", "The slab's two sides differ, so its energy and stress are their means, and any pair of numbers is in the order of the terminations.", "The slab is bare and stoichiometric. A learned potential (PET-OMat) chose its cut.", "The values leave out spin–orbit coupling.", "The remaining notes are on the crystal's structure and ground state.", "The gap in r²SCAN is typically 20 to 30% too narrow, by our tests."], "caution": "Some of these results are doubtful; see the notes after them.", "structure": {"cell": {"a": 7.482, "b": 7.591, "c": 8.245, "alpha": 77.96, "beta": 85.04, "gamma": 82.76}, "sites": [["Rb", "1a", 0, 0, 0], ["Rb", "1a", 0.2767, 0.63, 0.3044], ["H", "1a", 0.1271, 0.8703, 0.6398], ["H", "1a", 0.1652, 0.3113, 0.6815], ["H", "1a", 0.5654, 0.2275, 0.4782], ["H", "1a", 0.7156, 0.4057, 0.8189], ["I", "1a", 0.2992, 0.5148, 0.8151], ["I", "1a", 0.4918, 0.1343, 0.2321], ["I", "1a", 0.5409, 0.9434, 0.8007], ["I", "1a", 0.7482, 0.6876, 0.4878], ["I", "1a", 0.7844, 0.5016, 0.0652], ["I", "1a", 0.9771, 0.1483, 0.4664], ["O", "1a", 0.0022, 0.5773, 0.0563], ["O", "1a", 0.0472, 0.355, 0.5002], ["O", "1a", 0.1034, 0.0015, 0.6488], ["O", "1a", 0.1792, 0.6534, 0.6457], ["O", "1a", 0.2297, 0.287, 0.7861], ["O", "1a", 0.2734, 0.0584, 0.2426], ["O", "1a", 0.3763, 0.7886, 0.9009], ["O", "1a", 0.4482, 0.2426, 0.4249], ["O", "1a", 0.4534, 0.3532, 0.0944], ["O", "1a", 0.5212, 0.4798, 0.7162], ["O", "1a", 0.5509, 0.851, 0.4999], ["O", "1a", 0.5955, 0.0179, 0.985], ["O", "1a", 0.6788, 0.6124, 0.308], ["O", "1a", 0.7409, 0.7832, 0.7954], ["O", "1a", 0.7581, 0.1626, 0.5759], ["O", "1a", 0.8251, 0.2812, 0.2043], ["O", "1a", 0.8308, 0.3875, 0.8754], ["O", "1a", 0.9103, 0.8381, 0.3819]], "relaxed_in": "r²SCAN", "starting_structure": "a measured one from the Crystallography Open Database", "slab": {"atoms": 180, "thickness_A": 24.1, "surface_cell": {"a": 7.59, "b": 14.96, "gamma": 97.2}}}, "values": {"mean_surface_energy_J_per_m2": null, "ionisation_energy_eV": null, "electron_affinity_eV": null}, "ground_state": {"method": "r²SCAN", "program": "dft", "energy_above_hull_meV_per_atom": 0, "magnetic_order": "none"}, "notes_on_the_results": {"notes": ["As cut, the slab has an electric field inside, from a polar cut or from charge that passes between its sides, and it wasn't relaxed. Another termination of this face needn't have one. Such a field tilts a slab's levels, and makes its energy depend on its thickness. So its figures are unreliable, and none is given as a value.", "The cut breaks 3.5 Rb–O (2.88 to 2.93 Å) and 0.9 H–O (1.01 Å) bonds per nm², besides 2.7 H–O (1.63 to 1.75 Å) contacts, for the two new faces together."], "on_the_method": {"known_error": "None applies, since it gives no value."}}, "run_times": {"this_property": ["The learned potential PET-OMat, first guess at the structure, which DFT may not use (30 atoms): 16 s on 4 vCPUs (AMD EPYC).", "The learned potential PET-OMat, screening and relaxations of candidate slabs, 6 runs: from 3.6 min (at most 128 atoms, 1 face) to 21 min (at most 128 atoms, 13 faces) on 16 vCPUs (AMD EPYC), summing to 50 min.", "r²SCAN single point, 27 runs: from 10 s (30 atoms, 3×3×3 k-mesh) to 11 min (180 atoms, 28 k-points, cell with vacuum) on 16 vCPUs, summing to 52 min.", "r²SCAN relaxation in a fixed cell, 4 runs (9 k-points, cell with vacuum): from 57 s (60 atoms, 10 steps) to 2.3 min (90 atoms, 11 steps) on 16 vCPUs (AMD EPYC), summing to 7.3 min.", "r²SCAN single point with band energies, 3 runs: from 11 s (30 atoms, 3×3×3 k-mesh, bands at 1 k-point) to 1.7 min (90 atoms, 9 k-points, bands at 20 k-points, cell with vacuum) on 16 vCPUs (AMD EPYC), summing to 3.3 min.", "r²SCAN single point with band energies (30 atoms, 18 k-points, bands at 1 k-point): 25 s on 4 vCPUs (AMD EPYC).", "HSE06 single point with band energies (30 atoms, 18 k-points, bands at 4 k-points): 58 s on 16 vCPUs (AMD EPYC).", "HSE06 single point, 2 runs (60 atoms, 4 k-points, cell with vacuum): 47 to 62 s each on 16 vCPUs (AMD EPYC).", "Together these used 31 vCPU-hours.", "These runs were for 10 cuts of its faces together."]}}